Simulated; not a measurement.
{"formula": "KPuSe4", "space_group": "P4/nbm", "property": "relaxed structure and formation energy", "method": {"name": "r²SCAN+rVV10", "program": "dft", "known_error": "On compounds of Pa to Cm in our tests, with or without rVV10, it missed over 50 measured formation enthalpies by 0.07 to 0.08 eV per atom and 147 volumes by 2.2% on average."}, "notes": ["A learned potential took the relaxation's first steps, and DFT finished it. No distortion of lower symmetry was looked for, except any that an order of spins or orbitals brings, so the crystal may be unstable against one.", "The values with spin–orbit coupling rest on a further run, with no atom moved and the spins started along c. All the others leave it out. With Pa to Cm we haven't tested the coupling's effect on the formation energy against measurement, and it can differ much between functionals and between programs.", "The hull is built from a list of measured and predicted phases of these elements, in the same method. Most of those were relaxed by a learned potential and then loosely by DFT, which in a few left the potential's cell as it was.", "In our tests the cohesive energies of Th to Cm missed by up to 1 eV per atom.", "The density takes Pu's mass number as 244.", "The formation energy is relative to bcc K, distorted δ-Pu (not its usual form, antiferromagnetic in r²SCAN+rVV10, unlike the real metal) and trigonal Se.", "Our list of phases has no other structure of this formula, so none was compared.", "A partly filled 5f shell has several states in r²SCAN, and a calculation can end in one that is up to 0.1 eV per atom above the lowest, with another gap and another ranking of the magnetic orders.", "The moments on plutonium are the spins alone, without the orbital moment, which opposes the spin and is usually as large or larger. The real moments on plutonium, and their order, may be quite different, or they may vanish. With five 5f electrons plutonium's real moment is about 1 μB at most, and with six it is zero, so a larger spin here doesn't mean a larger real moment.", "Plutonium has no stable isotope, so this crystal is radioactive.", "Its band edges weren't searched for again with spin–orbit coupling, so its gap with that may be too wide. Its two gaps alone don't show whether spin–orbit coupling has inverted the bands.", "With spin–orbit coupling a gap in r²SCAN+rVV10 is usually too narrow, unless the bands are inverted, so it needn't be nearer the real one than the gap without.", "r²SCAN+rVV10 can choose the wrong magnetic order, or give one to a crystal that really has none."], "caution": "Some of these results are doubtful; see the notes after them.", "structure": {"origin_choice": 2, "cell": {"a": 6.301, "c": 8.214}, "sites": [["K", "2a", 0.25, 0.25, 0], ["Pu", "2b", 0.25, 0.25, 0.5], ["Se", "8m", 0.1154, 0.8846, 0.2863]], "relaxed_in": "r²SCAN+rVV10", "before_relaxation": {"source": "a calculated one from the Alexandria database", "space_group": "P4/nbm", "origin_choice": 2, "cell": {"a": 6.279, "c": 8.441}, "sites": [["K", "2a", 0.25, 0.25, 0], ["Pu", "2b", 0.25, 0.25, 0.5], ["Se", "8m", 0.1121, 0.8879, 0.2923]]}}, "values": {"formation_energy_eV_per_atom": -1.25, "energy_above_hull_meV_per_atom": 6, "cohesive_energy_eV_per_atom": 3.82, "band_gap_eV": 0.6, "gap_is_direct": false, "least_direct_gap_eV": 0.61, "density_g_per_cm3": 6.1, "volume_Å3_per_atom": 27.17, "magnetic_order": "antiferromagnetic", "kind_of_order_is_decided_in_this_method": false, "net_moment_μB_per_formula_unit": 0.0, "formation_energy_with_spin_orbit_eV_per_atom": -1.233, "band_gap_with_spin_orbit_eV": 0.37, "dimensions_of_bonding": 3, "is_polar": false, "nearest_neighbours_Å": {"Se–Se": 2.4, "Pu–Se": 3.02, "K–Se": 3.4}, "neighbours": {"K": "8 Se at 3.40 Å", "Pu": "8 Se at 3.02 Å [PuSe₈ square antiprism]", "Se": "1 Se at 2.40 Å, 2 Pu at 3.02 Å and 2 K at 3.40 Å"}, "lowest_mixture_of_other_formulas": [{"formula": "KPu2Se6", "space_group": "Immm", "share_of_atoms": 0.75, "formation_energy_eV_per_atom": -1.406, "structure_is_by_analogy": true}, {"formula": "K2Se5", "space_group": "C2/m", "share_of_atoms": 0.146, "formation_energy_eV_per_atom": -0.697, "structure_is_from": "Alexandria"}, {"formula": "K2Se3", "space_group": "Cmc2_1", "share_of_atoms": 0.104, "formation_energy_eV_per_atom": -0.957, "structure_is_from": "the Materials Project"}], "energy_above_that_mixture_meV_per_atom": 6}, "notes_on_the_results": {"notes": ["Through its 8 Se, Pu shares edges with 4 Pu. That count leaves out K.", "The relaxed crystal is itself among the listed phases, one built by analogy with a form of KCeSe₄.", "The magnetic order is undecided, since the lowest states are too close to rank with confidence.", "The gap depends on the order: in r²SCAN+rVV10 and on the same k-points, another state, with a net moment of 5.0 μB per formula unit, has a gap that is 0.17 eV narrower.", "In its magnetic order, a distortion shifts atoms by up to 0.02 Å, which is averaged out in the structure that is given.", "Its gap is called direct or indirect in the zone of the magnetic cell, which is twice as large as the crystal's primitive cell and folds its bands. r²SCAN puts the filled 5f levels of plutonium too high and the empty ones too low, so the real gap may be much wider than r²SCAN's."]}, "run_times": {"relaxation_and_ground_state": ["The learned potential PET-OMat, first guess at the structure, which DFT may not use (12 atoms): 10 s on 4 vCPUs (Intel Xeon).", "r²SCAN+rVV10 single point, 7 runs (spin-polarised): from 61 s (12 atoms, 36 k-points, light settings) to 2.4 min (24 atoms, 18 k-points, light settings) on 4 vCPUs (Intel Xeon), summing to 12 min.", "r²SCAN+rVV10 single point, 10 runs (spin-polarised): from 36 s (24 atoms, 16 k-points, light settings) to 18 min (24 atoms, 54 k-points) on 16 vCPUs (Intel Xeon), summing to 34 min.", "r²SCAN+rVV10 relaxation, 4 runs (spin-polarised): from 1.7 min (12 atoms, 64 k-points, 7 steps) to 12 min (24 atoms, 54 k-points, 4 steps) on 16 vCPUs, summing to 24 min.", "r²SCAN+rVV10 single point with band energies, 3 runs (24 atoms, spin-polarised): from 6.5 min (16 k-points, bands at 12 k-points) to 18 min (54 k-points, bands at 64 k-points) on 16 vCPUs, summing to 38 min.", "r²SCAN+rVV10+SOC single point with band energies (24 atoms, 16 k-points, bands at 12 k-points): 45 min on 16 vCPUs (Intel Xeon).", "Together these used 39 vCPU-hours."]}}